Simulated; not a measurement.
{"series": "Wet etching by H₂O₂, as an oxidant, with 3 further water molecules: Si–H, with SiH₃ or OSiH₃ on the centre", "what_changes": "the number of OSiH₃ groups on the centre", "about": "These values are gathered from the members' own records, and the series may have further members that aren't given here. A pair of members is compared in the methods that have both. The methods disagree on it if two put it in opposite orders, each by more than any stated margin, and it's otherwise too close to tell if one is within that margin. Signs are counted likewise. A percentage is null where the mean size is within the margin. Agreement between methods doesn't show that they're right.", "quantities": [{"quantity": "the free-energy barrier at 25 °C, in kJ/mol, as the largest rise from the separate reactants, their complex or an intermediate", "methods_and_checks": ["Each cluster is a free molecule, whose name gives the bond that breaks after a dash, or as atoms 1 and 2 of its SMILES, and one step's rate isn't a film's etch rate. The functionals' values are def2-TZVPD single points by PySCF 2.15.1, in SMD water unless another continuum is named, on B3LYP-D4's structures, which a learned potential proposed, and with B3LYP-D4's vibrations. Any CCSD(T) is Psi4 1.11's DLPNO, with MP2's correction to the basis limit and ωB97M-V's solvation. The separate reactants are the cluster alone, and the etchant with its waters, each at 1 mol/L but for water, which is pure. Every method's barrier is along the path whose top is the lowest found by ωB97M-V, though it may start from a minimum beside that path, and every method's highest free energy is on that same path, which needn't be the lowest by the other methods. These calculations missed their check against measurements. ωB97M-V's barriers are 13 kJ/mol (17%) off on average for molecules in water, and order 49 of 53 clearly different pairs rightly, but its differences are about as far off as the measured ones are large. Against films' etch rates it's 27 kJ/mol (30%) off for Si, Ge and their compounds, and 44 (54%) too low for metals' oxides. It orders only 24 of 35 clear pairs of films rightly, and wrongly makes nitride faster than silica in dilute HF, and Ge slower than Si in H₂O₂.", "In our oxidations by peroxides, ωB97M-V is on average 14 kJ/mol (about 12% of the barrier) above CCSD(T) at 100 highest saddles whose O–O is over 1.7 Å, by up to 49, but on average level with it at 292 shorter ones. So a barrier with a long O–O is probably too high, and its choice between two mechanisms with unlike O–O lengths is unreliable.", "The products' complex is the lowest oxidised form that was found, which may lie further steps beyond the last saddle."], "members": [{"member": "Si(SiH₃)₃–H", "note": "Oxidation in one step. Its record lists a doubt.", "ωB97M-V": 147.4, "PBE0-D3(BJ)": 134.0, "r²SCAN-D4": 105.0, "LC-ωPBE-D3(BJ)": 167.4, "CCSD(T)": 151.6, "ωB97M-V in C-PCM": 151.1}, {"member": "Si(OSiH₃)(SiH₃)₂–H", "note": "Oxidation in several steps.", "ωB97M-V": 128.6, "PBE0-D3(BJ)": 109.5, "r²SCAN-D4": 75.2, "LC-ωPBE-D3(BJ)": 144.4, "ωB97M-V in C-PCM": 136.0}, {"member": "Si(OSiH₃)₂(SiH₃)–H", "note": "Oxidation in several steps.", "ωB97M-V": 117.3, "PBE0-D3(BJ)": 93.6, "r²SCAN-D4": 60.6, "LC-ωPBE-D3(BJ)": 132.3, "ωB97M-V in C-PCM": 122.3}, {"member": "Si(OSiH₃)₃–H", "note": "Oxidation in several steps.", "ωB97M-V": 128.8, "PBE0-D3(BJ)": 105.2, "r²SCAN-D4": 69.0, "LC-ωPBE-D3(BJ)": 143.9, "CCSD(T)": 126.7, "ωB97M-V in C-PCM": 134.0}], "agreement": {"margin": 4.0, "all methods": {"on_each_member's_sign": {"agree": 4, "disagree": 0}, "on_each_pair's_order": {"agree": 5, "disagree": 0, "too_close_to_tell": 1}}, "PBE0-D3(BJ) against ωB97M-V": {"on_each_member's_sign": {"agree": 4, "disagree": 0}, "on_each_pair's_order": {"agree": 5, "disagree": 0, "too_close_to_tell": 1}, "mean_difference": -20.0, "mean_absolute_difference_as_percent_of_the_mean_size": 15.3, "mean_absolute_difference_in_changes_between_members_as_percent_of_their_mean_size": 39.1}, "r²SCAN-D4 against ωB97M-V": {"on_each_member's_sign": {"agree": 4, "disagree": 0}, "on_each_pair's_order": {"agree": 5, "disagree": 0, "too_close_to_tell": 1}, "mean_difference": -53.1, "mean_absolute_difference_as_percent_of_the_mean_size": 40.7, "mean_absolute_difference_in_changes_between_members_as_percent_of_their_mean_size": 61.3}, "LC-ωPBE-D3(BJ) against ωB97M-V": {"on_each_member's_sign": {"agree": 4, "disagree": 0}, "on_each_pair's_order": {"agree": 5, "disagree": 0, "too_close_to_tell": 1}, "mean_difference": 16.5, "mean_absolute_difference_as_percent_of_the_mean_size": 12.6, "mean_absolute_difference_in_changes_between_members_as_percent_of_their_mean_size": 17.3}, "ωB97M-V in C-PCM against ωB97M-V": {"on_each_member's_sign": {"agree": 4, "disagree": 0}, "on_each_pair's_order": {"agree": 5, "disagree": 0, "too_close_to_tell": 1}, "mean_difference": 5.32, "mean_absolute_difference_as_percent_of_the_mean_size": 4.1, "mean_absolute_difference_in_changes_between_members_as_percent_of_their_mean_size": 12.5}, "CCSD(T) against ωB97M-V": {"on_each_member's_sign": {"agree": 2, "disagree": 0}, "on_each_pair's_order": {"agree": 1, "disagree": 0}, "mean_difference": 1.05, "mean_absolute_difference_as_percent_of_the_mean_size": 2.3, "mean_absolute_difference_in_changes_between_members_as_percent_of_their_mean_size": 33.9}}}, {"quantity": "the path's highest free energy above the separate reactants at 25 °C, in kJ/mol", "methods_and_checks": ["Each cluster is a free molecule, whose name gives the bond that breaks after a dash, or as atoms 1 and 2 of its SMILES, and one step's rate isn't a film's etch rate. The functionals' values are def2-TZVPD single points by PySCF 2.15.1, in SMD water unless another continuum is named, on B3LYP-D4's structures, which a learned potential proposed, and with B3LYP-D4's vibrations. Any CCSD(T) is Psi4 1.11's DLPNO, with MP2's correction to the basis limit and ωB97M-V's solvation. The separate reactants are the cluster alone, and the etchant with its waters, each at 1 mol/L but for water, which is pure. Every method's barrier is along the path whose top is the lowest found by ωB97M-V, though it may start from a minimum beside that path, and every method's highest free energy is on that same path, which needn't be the lowest by the other methods. These calculations missed their check against measurements. ωB97M-V's barriers are 13 kJ/mol (17%) off on average for molecules in water, and order 49 of 53 clearly different pairs rightly, but its differences are about as far off as the measured ones are large. Against films' etch rates it's 27 kJ/mol (30%) off for Si, Ge and their compounds, and 44 (54%) too low for metals' oxides. It orders only 24 of 35 clear pairs of films rightly, and wrongly makes nitride faster than silica in dilute HF, and Ge slower than Si in H₂O₂.", "In our oxidations by peroxides, ωB97M-V is on average 14 kJ/mol (about 12% of the barrier) above CCSD(T) at 100 highest saddles whose O–O is over 1.7 Å, by up to 49, but on average level with it at 292 shorter ones. So a barrier with a long O–O is probably too high, and its choice between two mechanisms with unlike O–O lengths is unreliable.", "The products' complex is the lowest oxidised form that was found, which may lie further steps beyond the last saddle."], "members": [{"member": "Si(SiH₃)₃–H", "ωB97M-V": 147.4, "PBE0-D3(BJ)": 134.0, "r²SCAN-D4": 105.0, "LC-ωPBE-D3(BJ)": 167.4, "CCSD(T)": 151.6, "ωB97M-V in C-PCM": 151.1}, {"member": "Si(OSiH₃)(SiH₃)₂–H", "ωB97M-V": 128.6, "PBE0-D3(BJ)": 109.5, "r²SCAN-D4": 75.2, "LC-ωPBE-D3(BJ)": 144.4, "ωB97M-V in C-PCM": 136.0}, {"member": "Si(OSiH₃)₂(SiH₃)–H", "ωB97M-V": 117.3, "PBE0-D3(BJ)": 93.6, "r²SCAN-D4": 60.6, "LC-ωPBE-D3(BJ)": 132.3, "ωB97M-V in C-PCM": 122.3}, {"member": "Si(OSiH₃)₃–H", "ωB97M-V": 128.8, "PBE0-D3(BJ)": 105.2, "r²SCAN-D4": 69.0, "LC-ωPBE-D3(BJ)": 143.9, "CCSD(T)": 126.7, "ωB97M-V in C-PCM": 134.0}], "agreement": {"margin": 4.0, "all methods": {"on_each_member's_sign": {"agree": 4, "disagree": 0}, "on_each_pair's_order": {"agree": 5, "disagree": 0, "too_close_to_tell": 1}}, "PBE0-D3(BJ) against ωB97M-V": {"on_each_member's_sign": {"agree": 4, "disagree": 0}, "on_each_pair's_order": {"agree": 5, "disagree": 0, "too_close_to_tell": 1}, "mean_difference": -20.0, "mean_absolute_difference_as_percent_of_the_mean_size": 15.3, "mean_absolute_difference_in_changes_between_members_as_percent_of_their_mean_size": 39.1}, "r²SCAN-D4 against ωB97M-V": {"on_each_member's_sign": {"agree": 4, "disagree": 0}, "on_each_pair's_order": {"agree": 5, "disagree": 0, "too_close_to_tell": 1}, "mean_difference": -53.1, "mean_absolute_difference_as_percent_of_the_mean_size": 40.7, "mean_absolute_difference_in_changes_between_members_as_percent_of_their_mean_size": 61.3}, "LC-ωPBE-D3(BJ) against ωB97M-V": {"on_each_member's_sign": {"agree": 4, "disagree": 0}, "on_each_pair's_order": {"agree": 5, "disagree": 0, "too_close_to_tell": 1}, "mean_difference": 16.5, "mean_absolute_difference_as_percent_of_the_mean_size": 12.6, "mean_absolute_difference_in_changes_between_members_as_percent_of_their_mean_size": 17.3}, "ωB97M-V in C-PCM against ωB97M-V": {"on_each_member's_sign": {"agree": 4, "disagree": 0}, "on_each_pair's_order": {"agree": 5, "disagree": 0, "too_close_to_tell": 1}, "mean_difference": 5.32, "mean_absolute_difference_as_percent_of_the_mean_size": 4.1, "mean_absolute_difference_in_changes_between_members_as_percent_of_their_mean_size": 12.5}, "CCSD(T) against ωB97M-V": {"on_each_member's_sign": {"agree": 2, "disagree": 0}, "on_each_pair's_order": {"agree": 1, "disagree": 0}, "mean_difference": 1.05, "mean_absolute_difference_as_percent_of_the_mean_size": 2.3, "mean_absolute_difference_in_changes_between_members_as_percent_of_their_mean_size": 33.9}}}, {"quantity": "the free energy of the whole reaction with the neutral reagent, between separate molecules with no explicit water at 25 °C, in kJ/mol", "methods_and_checks": ["Each cluster is a free molecule, whose name gives the bond that breaks after a dash, or as atoms 1 and 2 of its SMILES, and one step's rate isn't a film's etch rate. The functionals' values are def2-TZVPD single points by PySCF 2.15.1, in SMD water unless another continuum is named, on B3LYP-D4's structures, which a learned potential proposed, and with B3LYP-D4's vibrations. Any CCSD(T) is Psi4 1.11's DLPNO, with MP2's correction to the basis limit and ωB97M-V's solvation. The separate reactants are the cluster alone, and the etchant with its waters, each at 1 mol/L but for water, which is pure.", "Against eight measured equilibria, ωB97M-V's net reactions are 28 kJ/mol (109%) too favourable for the four in which HF replaces a borate's OH, and 6 (47%) off on average for the rest."], "members": [{"member": "Si(SiH₃)₃–H", "ωB97M-V": -391.8, "PBE0-D3(BJ)": -385.7, "r²SCAN-D4": -387.7, "LC-ωPBE-D3(BJ)": -392.3, "CCSD(T)": -401.8, "ωB97M-V in C-PCM": -389.2}, {"member": "Si(OSiH₃)(SiH₃)₂–H", "ωB97M-V": -431.1, "PBE0-D3(BJ)": -423.4, "r²SCAN-D4": -426.7, "LC-ωPBE-D3(BJ)": -431.0, "CCSD(T)": -441.8, "ωB97M-V in C-PCM": -428.7}, {"member": "Si(OSiH₃)₂(SiH₃)–H", "ωB97M-V": -449.2, "PBE0-D3(BJ)": -441.9, "r²SCAN-D4": -446.8, "LC-ωPBE-D3(BJ)": -449.0, "CCSD(T)": -460.5, "ωB97M-V in C-PCM": -446.5}, {"member": "Si(OSiH₃)₃–H", "ωB97M-V": -442.8, "PBE0-D3(BJ)": -436.6, "r²SCAN-D4": -441.3, "LC-ωPBE-D3(BJ)": -443.6, "CCSD(T)": -454.7, "ωB97M-V in C-PCM": -440.8}], "agreement": {"margin": 4.0, "all methods": {"on_each_member's_sign": {"agree": 4, "disagree": 0}, "on_each_pair's_order": {"agree": 6, "disagree": 0}}, "PBE0-D3(BJ) against ωB97M-V": {"on_each_member's_sign": {"agree": 4, "disagree": 0}, "on_each_pair's_order": {"agree": 6, "disagree": 0}, "mean_difference": 6.83, "mean_absolute_difference_as_percent_of_the_mean_size": 1.6, "mean_absolute_difference_in_changes_between_members_as_percent_of_their_mean_size": 3.2}, "r²SCAN-D4 against ωB97M-V": {"on_each_member's_sign": {"agree": 4, "disagree": 0}, "on_each_pair's_order": {"agree": 6, "disagree": 0}, "mean_difference": 3.1, "mean_absolute_difference_as_percent_of_the_mean_size": 0.7, "mean_absolute_difference_in_changes_between_members_as_percent_of_their_mean_size": 5.7}, "LC-ωPBE-D3(BJ) against ωB97M-V": {"on_each_member's_sign": {"agree": 4, "disagree": 0}, "on_each_pair's_order": {"agree": 6, "disagree": 0}, "mean_difference": -0.25, "mean_absolute_difference_as_percent_of_the_mean_size": 0.1, "mean_absolute_difference_in_changes_between_members_as_percent_of_their_mean_size": 2.0}, "CCSD(T) against ωB97M-V": {"on_each_member's_sign": {"agree": 4, "disagree": 0}, "on_each_pair's_order": {"agree": 6, "disagree": 0}, "mean_difference": -11.0, "mean_absolute_difference_as_percent_of_the_mean_size": 2.6, "mean_absolute_difference_in_changes_between_members_as_percent_of_their_mean_size": 3.4}, "ωB97M-V in C-PCM against ωB97M-V": {"on_each_member's_sign": {"agree": 4, "disagree": 0}, "on_each_pair's_order": {"agree": 6, "disagree": 0}, "mean_difference": 2.43, "mean_absolute_difference_as_percent_of_the_mean_size": 0.6, "mean_absolute_difference_in_changes_between_members_as_percent_of_their_mean_size": 1.3}}}]}